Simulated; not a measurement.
{"formula": "C14H15N5S", "space_group": "P-1", "property": "spin–orbit splittings at the band edges", "method": {"name": "r²SCAN with spin–orbit coupling", "program": "dft", "known_error": "In our tests on 11 semiconductors with no atom heavier than tellurium, r²SCAN's split-off energies were typically 5% under the measured ones (in Carrier and Wei, arXiv:cond-mat/0403409), while its gaps are usually too narrow, and its spin splittings have had only one test against measurement (Sakano et al., arXiv:1205.3005)."}, "notes": ["The bands, and so the gap, were made self-consistent with spin–orbit coupling, with no atom moved.", "The crystal has an inversion, which with time reversal keeps every level twofold, so no band's spins are split.", "Coordinates of k are in the reciprocal axes of the conventional cell."], "caution": "The crystal's structure or ground state is in some doubt; see the notes after the results.", "values": {"r²SCAN_gap_without_the_coupling_eV": 1.63, "r²SCAN_gap_with_the_coupling_eV": 1.63, "valence_top_at": "zone-boundary point k = (0.5, 0, 0)", "conduction_bottom_at": "Γ", "valence_spin_splitting_meV": 0, "valence_spin_splitting_coefficient_α_eV_Å": 0, "conduction_spin_splitting_meV": 0, "conduction_spin_splitting_coefficient_α_eV_Å": 0}, "structure": {"cell": {"a": 7.944, "b": 7.956, "c": 10.366, "alpha": 93.88, "beta": 94.86, "gamma": 94.54}, "sites": [["C", "2i", -0.0031, 0.2395, 0.0097], ["C", "2i", 0.0368, 0.5681, 0.2958], ["C", "2i", 0.0575, 0.6304, 0.1762], ["C", "2i", 0.0651, 0.2788, 0.8894], ["C", "2i", 0.1085, 0.3942, 0.6459], ["C", "2i", 0.1651, 0.6995, 0.992], ["C", "2i", 0.2098, 0.2422, 0.8289], ["C", "2i", 0.2289, 0.2993, 0.7064], ["C", "2i", 0.2541, 0.0344, 0.2198], ["C", "2i", 0.2894, 0.7205, 0.8956], ["C", "2i", 0.2863, 0.8312, 0.5488], ["C", "2i", 0.2914, 0.9051, 0.4206], ["C", "2i", 0.3475, 0.5413, 0.1385], ["C", "2i", 0.4192, 0.7054, 0.5687], ["H", "2i", 0.1302, 0.4939, 0.342], ["H", "2i", 0.1286, 0.4392, 0.5516], ["H", "2i", 0.1588, 0.7705, 0.5552], ["H", "2i", 0.2332, 0.7847, 0.8153], ["H", "2i", 0.3033, 0.168, 0.8747], ["H", "2i", 0.3259, 0.5979, 0.8587], ["H", "2i", 0.3052, 0.9341, 0.6257], ["H", "2i", 0.3399, 0.2689, 0.6582], ["H", "2i", 0.3332, 0.4066, 0.107], ["H", "2i", 0.3749, 0.5584, 0.2435], ["H", "2i", 0.4037, 0.7974, 0.9382], ["H", "2i", 0.3995, 0.6013, 0.4932], ["H", "2i", 0.4121, 0.6527, 0.6625], ["H", "2i", 0.4532, 0.6039, 0.0951], ["H", "2i", 0.4534, 0.2346, 0.4358], ["N", "2i", 0.057, 0.1633, 0.1135], ["N", "2i", 0.1947, 0.6206, 0.1015], ["N", "2i", 0.2061, 0.1114, 0.1104], ["N", "2i", 0.3918, 0.954, 0.2304], ["N", "2i", 0.4108, 0.8792, 0.344], ["S", "2i", 0.1378, 0.0268, 0.3569]], "relaxed_in": "r²SCAN+rVV10", "starting_structure": "a measured one from the Crystallography Open Database"}, "ground_state": {"method": "r²SCAN+rVV10", "program": "dft", "energy_above_hull_meV_per_atom": 232, "magnetic_order": "none"}, "notes_on_the_results": {"notes": ["Without the coupling, neither edge is a threefold level that lies clear of the other bands, so no split-off energy is given.", "The remaining notes are on the crystal's structure and ground state.", "Its volume ends 8% smaller than in the measured structure from which it began. The calculation leaves out thermal and zero-point expansion.", "In our tests on crystals of molecules, so narrow a gap in r²SCAN+rVV10 was typically 25 to 40% narrower than HSE06's, which may itself be too narrow."]}, "run_times": {"this_property": ["r²SCAN single point, 2 runs (70 atoms): 11 s (18 k-points) and 11 s (60 k-points) on 16 vCPUs.", "r²SCAN single point with band energies, 2 runs (70 atoms, 18 k-points): 12 s (bands at 52 k-points) and 36 s (bands at 81 k-points) on 16 vCPUs.", "r²SCAN+SOC single point with band energies (70 atoms, 18 k-points, with a search for the band edges over many further k-points): 26 s on 16 vCPUs (Intel Xeon).", "Together these used 26 vCPU-minutes."]}}